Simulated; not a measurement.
{"formula": "LaAu2Ga2", "space_group": "P4/nmm", "property": "orbital make-up of the electronic states", "method": {"name": "r²SCAN, with Löwdin's projections of the states", "program": "our DFT code", "known_error": "In our tests on 61 crystals, our DFT code and VASP agreed within 0.05 eV on a centre and 1 point on a share nine times in ten, but another choice of orbitals often changes a share by 10 to 60% of itself, and typically moves a centre by 0.1 eV, or by 0.3 for an early metal's d and 0.7 for a metal's p."}, "notes": ["Our DFT code projects the states on free atoms' orbitals, made orthogonal by Löwdin's method, and our own script averages over energy, so counts and shares are approximate.", "A shell's centre is the mean energy of the middle 80% of its filled states, over all its element's atoms, and its marks are the means around their 10% and 90% points. Its count includes its share of the bonds, so a formally empty shell has one too.", "Energies are from the Fermi level, and states are counted down to −12 eV, or −17 for La 5d, Ga 4s and Ga 4p. A shell may have gaps between its marks, so its centre is a mean and needn't be a level. Weight in a distant band can pull a mark far out, and the centre too.", "Densities of states are of both spins, and are converged to about 5%, except beside narrow peaks and in dips. Those at the Fermi level are averaged over about 0.1 eV, so beside a steep edge they take in its tail.", "The rest of the states lies in shells that aren't named, such as most elements' outer s, or in no orbital, as between the atoms. Most metals' empty p shells aren't projected on, so their neighbours' counts and shares take in part of that weight.", "The d shell of La is wide enough to take in part of the neighbours' states, so its weight in the filled states and at the Fermi level can be too high.", "The f shell of La is empty in the free atom, so its count is mixed in from other states, and its weight in the filled states and at the Fermi level depends much on the projection.", "These states are calculated without spin–orbit coupling, which would split Au 5d."], "structure": {"origin_choice": 2, "cell": {"a": 4.467, "c": 10.436}, "sites": [["La", "2c", 0.25, 0.25, 0.2507], ["Au", "2a", 0.75, 0.25, 0], ["Au", "2c", 0.25, 0.25, 0.6282], ["Ga", "2b", 0.75, 0.25, 0.5], ["Ga", "2c", 0.25, 0.25, 0.8699]], "relaxed_in": "r²SCAN", "starting_structure": "a calculated one from the Alexandria database"}, "values": {"filled_shells": {"La 5d": {"electrons_per_atom": 2.1, "centre_eV": -2.44, "lower_mark_eV": -7.1, "upper_mark_eV": -0.2}, "La 4f": {"electrons_per_atom": 0.2, "centre_eV": -1.93, "lower_mark_eV": -5.6, "upper_mark_eV": -0.2}, "Au 5d": {"electrons_per_atom": 9.5, "centre_eV": -5.15, "lower_mark_eV": -6.3, "upper_mark_eV": -3.8}, "Ga 4s": {"electrons_per_atom": 1.3, "centre_eV": -6.56, "lower_mark_eV": -9.1, "upper_mark_eV": -1.8}, "Ga 4p": {"electrons_per_atom": 2.3, "centre_eV": -3.04, "lower_mark_eV": -6.8, "upper_mark_eV": -0.4}}, "states_at_the_fermi_level_per_eV_per_atom": 0.54, "mean_states_per_eV_per_atom_in_ranges_from_the_fermi_level": {"−1.5 to 0 eV": 0.51, "−0.3 to 0 eV": 0.5, "0 to 0.3 eV": 0.47, "0 to 1.5 eV": 0.38}, "shares_at_the_fermi_level_percent": {"Ga 4p": 38, "La 5d": 37, "Au 5d": 9, "La 4f": 4, "Ga 4s": 4, "the rest": 8}, "states_at_the_fermi_level_per_eV_per_atom_of_its_element": {"La 5d": 0.99, "La 4f": 0.11, "Au 5d": 0.13, "Ga 4s": 0.053, "Ga 4p": 0.51}}, "ground_state": {"method": "r²SCAN", "program": "our DFT code", "energy_above_hull_meV_per_atom": 0, "magnetic_order": "none"}, "notes_on_the_results": {"notes": ["Within 1.5 eV of the Fermi level the density of states, per eV and atom and averaged over about 0.1 eV, is highest (0.59) at −0.55 eV. Within 1.5 eV of the Fermi level it is lowest (0.31) at +1.25 eV."]}, "run_times": {"this_property": ["Our DFT code, r²SCAN single point with density of states (10 atoms, 256 k-points, 1,575-point k-mesh for the density of states): 21 s on 16 vCPUs (AMD EPYC)."]}}